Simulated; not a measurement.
{"film": "amorphous GeS₂", "guest": "Rh", "charge": "0", "method": "Plane-wave PAW DFT in our DFT code, at Γ, in fixed periodic cells with one added atom of the guest. Many starts were proposed by a learned potential, and r²SCAN found every structure here, with a cutoff of 330 eV, coarse grids and a held total spin. Energies are single points at those structures, with a free spin and the program's search for lower electronic states, in r²SCAN, r²SCAN+rVV10 and PBEsol at 570 eV, and in HSE06 and DD-PBE0 at 510 eV. (The cutoffs are smooth, and the program's warnings quote their upper ends, 10% higher.) Another method may prefer another site, spin or path than r²SCAN's. DD-PBE0 is PBE0 with 1/ε∞ of exact exchange, here 0.23. A full shell with a wide gap was tested for a magnetic state only in r²SCAN. There is no spin–orbit coupling, and no thermal or zero-point term. A cell's highest filled and lowest empty Kohn–Sham levels are given where they lie at the guest, shifted for its images, which can put them outside the gap.", "cells": "The film is modelled by 6 periodic cells, with no surface, which were chosen from 10 for a low energy and a wide gap. First a learned NEP potential quenched them from the melt at a median rate of about 0.5 K/ps under 0.3 GPa, and the learned PET-MAD-S 1.6 annealed those. r²SCAN, in an earlier build of our DFT code, then aged each by keeping whichever of over 100 local disturbances lowered it, and r²SCAN+rVV10 relaxed it to zero stress. This record uses 2 of them. ", "check_against_measurements": "This film and charge haven't been checked. In the method's main check, which it missed, singly charged ions' barriers in SiO₂ and As₂Se₃ were about a quarter too low. Six looser comparisons were from 56% too low to 31% too high, and four disputed or doubtful measurements were missed by factors of 2 to 9.", "known_errors": "Cells' barriers scatter by a median 21% of their mean. A missed chain leaves a barrier too high, and a missed site too low. Searched twice as hard from another seed, 11 barriers under 2.8 eV moved by a mean of 7% (37% at worst). Higher ones are usually too high: 11 moved by a mean of 12% (39% at worst), mostly downwards. The RPA, at r²SCAN's structures, differed from 113 full shells' barriers by a mean of 4%, and VASP's r²SCAN from 14 barriers by 1%. In cells four times as large, 9 barriers at charge +1 moved by a mean of 1.4%, and 3 other saddles weren't found again. Real films have rarer and deeper traps, and other defects, than a few small cells do.", "film_alone": {"atoms_in_a_cell": {"Ge": 34, "S": 68}, "density_g_per_cm3": 2.77, "r²SCAN_permittivity_at_Γ_as_a_median_of_three_cells": {"static": 6.29, "optical": 4.33}, "flaws_summed_over_these_cells": {"Ge with 2 bonds": 3, "Ge with 3 bonds": 2}}, "definitions": "A cell's barrier is the highest top on the lowest chain of hops found that takes the guest from its lowest site to a site at least 10 Å away, and counts from the lowest site. The search, in r²SCAN, pulled the guest from the low sites in many directions, ran elastic bands between some of them, converged the saddles that mattered, and relaxed to both sides of each. The other methods were run only at the first site and r²SCAN's one or two highest tops, so they can miss their own highest. It's that atom's own barrier, with no field and no other defect. The charge is the whole cell's, and the barrier has no correction for its images. The film's strain energy is that of its atoms as they stand, with the guest taken away, over the untouched film. Its lasting change compares the last site with the first, each emptied and relaxed. Two of the film's atoms count as bonded up to 0.33 Å over their covalent radii's sum, unless both are Si, Ge, B or P and they share two or more N, O or C neighbours. A bond is listed as broken or made only if their distance also changes by over 0.5 Å, and a metal's contacts with metals, Si or Ge aren't listed.", "this_charge's_mean_energy_over_the_stablest_at_mid-gap_eV": {"r²SCAN": 0.05, "HSE06": 0.0}, "methods_spread_percent_of_r²SCAN's": 4, "methods_agree_on_the_cells'_order": true, "by_cell": {"cell 1": {"search": "228 pulls and 17 bands met 173 sites and 32 converged saddles, in 12,248 force calls, of which the last 3,898 gained little or nothing.", "r²SCAN": {"lowest_site": {"film's_bonds_changed": {"broken": {"Ge–S": 1}}, "neighbours_Å": "S 2.33, Ge 2.33, S 2.39, S 2.49, S 2.75", "guest's_Bader_charge_e": 0.3, "cell's_moment_μB": 1.0, "guest's_Hirshfeld_moment_μB": 0.71, "highest_filled_level": {"share_on_the_guest": 0.4}, "lowest_empty_level": {"share_on_the_guest": 0.58}, "film's_strain_energy_eV": 1.26, "atoms_within_3.6_Å_of_the_guest_xyz": "S -1.77 0.60 1.39; Ge -0.73 -2.21 -0.16; S 1.54 -0.60 -1.73; S 1.40 2.02 0.40; S 1.00 -2.21 1.30; Ge 2.61 -2.41 -0.40"}, "highest_top": {"distance_from_the_lowest_site_Å": 4.6, "film's_bonds_changed_since_then": {"broken": {"Ge–S": 2}, "made": {"Ge–S": 1}}, "neighbours_Å": "S 2.24, S 2.25, S 2.37", "guest's_Bader_charge_e": 0.5, "cell's_moment_μB": 1.0, "guest's_Hirshfeld_moment_μB": 0.66, "lowest_empty_level": {"share_on_the_guest": 0.51}, "film's_strain_energy_eV": 2.31, "atoms_within_3.6_Å_of_the_guest_xyz": "S 0.80 2.09 -0.08; S -1.79 0.82 1.08; S 0.34 -0.41 -2.31; S 3.20 -0.34 0.33; Ge -0.97 2.92 1.08; S 0.93 -1.30 2.85; Ge 0.38 2.25 -2.51"}, "hops": [{"top_eV": 1.66, "top_is": "the highest point of a pull or a band, as no saddle converged", "neighbours_at_the_top_Å": "S 2.36, Ge 2.37, S 2.39, S 2.41, S 2.57", "next_site_eV": 1.15, "neighbours_there_Å": "S 2.34, S 2.37, Ge 2.37, S 2.49, S 2.54, Ge 2.83", "guest_moves_Å": 2.8, "film's_largest_move_Å": 1.4, "lesser_sites_passed": 4}, {"top_eV": 1.45, "neighbours_at_the_top_Å": "S 2.29, S 2.34, S 2.37, S 2.45, Ge 2.84, Ge 2.98, S 3.01", "next_site_eV": 0.87, "neighbours_there_Å": "S 2.34, S 2.35, S 2.39, S 2.47, S 2.61, Ge 2.72", "guest_moves_Å": 1.2, "film's_largest_move_Å": 0.8}, {"top_eV": 1.88, "neighbours_at_the_top_Å": "S 2.24, S 2.25, S 2.37", "next_site_eV": 1.14, "neighbours_there_Å": "S 2.33, S 2.33, S 2.40, S 2.42, S 2.72", "guest_moves_Å": 3.1, "film's_largest_move_Å": 1.4, "lesser_sites_passed": 2}, {"top_eV": 1.68, "neighbours_at_the_top_Å": "S 2.30, S 2.33, S 2.38, S 2.41, S 2.77", "next_site_eV": 1.36, "neighbours_there_Å": "S 2.30, S 2.33, S 2.41, S 2.41, S 2.77", "guest_moves_Å": 0.0, "film's_largest_move_Å": 1.7}, {"top_eV": 1.81, "neighbours_at_the_top_Å": "S 2.34, S 2.46, S 2.52, Ge 2.55, S 2.64, Ge 2.69", "next_site_eV": 0.84, "neighbours_there_Å": "S 2.25, Ge 2.36, S 2.40, S 2.42", "guest_moves_Å": 1.8, "film's_largest_move_Å": 1.5, "lesser_sites_passed": 2}, {"top_eV": 1.23, "neighbours_at_the_top_Å": "S 2.24, Ge 2.35, S 2.49, S 2.78", "next_site_eV": 0.95, "neighbours_there_Å": "S 2.20, Ge 2.37, S 2.46, S 2.49", "guest_moves_Å": 2.2, "film's_largest_move_Å": 0.7, "lesser_sites_passed": 1}], "film's_bonds_changed_at_the_end": {"broken": {"Ge–S": 1}, "made": {"Ge–S": 1}}, "lasting_change_in_the_film_eV": 0.0}}, "cell 2": {"search": "11 paths that a learned potential proposed, 264 pulls (47 of them drawing together atoms of the film that had lost a bond) and 17 bands met 229 sites and 37 converged saddles, in 15,333 force calls, of which the last 4,507 gained little or nothing.", "r²SCAN": {"lowest_site": {"film's_bonds_changed": {"broken": {"Ge–S": 2}, "made": {"Ge–S": 1}}, "neighbours_Å": "Ge 2.31, S 2.33, S 2.39, Ge 2.42, S 2.86, S 2.88", "guest's_Bader_charge_e": 0.08, "cell's_moment_μB": 1.0, "guest's_Hirshfeld_moment_μB": 0.3, "highest_filled_level": {"share_on_the_guest": 0.22}, "lowest_empty_level": {"share_on_the_guest": 0.29}, "film's_strain_energy_eV": 1.6, "atoms_within_3.6_Å_of_the_guest_xyz": "Ge -0.70 -1.06 -1.93; S 1.45 -1.76 0.52; S -1.18 2.01 -0.52; Ge -1.65 -0.90 1.52; S 1.26 -0.08 -2.57; S 2.20 1.73 0.68; Ge 2.54 -1.54 -1.38"}, "highest_top": {"distance_from_the_lowest_site_Å": 6.3, "film's_bonds_changed_since_then": {"broken": {"Ge–S": 1}, "made": {"Ge–S": 2}}, "neighbours_Å": "S 2.38, S 2.38, S 2.46, S 2.60, S 2.69, Ge 2.88", "guest's_Bader_charge_e": 0.53, "cell's_moment_μB": 1.0, "guest's_Hirshfeld_moment_μB": 0.81, "lowest_empty_level": {"share_on_the_guest": 0.59}, "film's_strain_energy_eV": 2.42, "atoms_within_3.6_Å_of_the_guest_xyz": "S 1.34 1.93 -0.42; S -1.58 -1.76 0.29; S -0.93 0.41 -2.24; S -0.85 0.69 2.36; S 1.49 -1.39 1.75; Ge -0.65 -1.53 2.35; Ge -0.20 2.53 -1.90"}, "hops": [{"top_eV": 1.11, "neighbours_at_the_top_Å": "S 2.38, Ge 2.38, S 2.40, Ge 2.46, S 2.47, S 2.53", "next_site_eV": 0.21, "neighbours_there_Å": "Ge 2.33, S 2.34, Ge 2.38, S 2.49, S 2.51, S 2.52", "guest_moves_Å": 1.0, "film's_largest_move_Å": 1.4, "lesser_sites_passed": 1}, {"top_eV": 1.34, "neighbours_at_the_top_Å": "Ge 2.29, S 2.41, S 2.50", "next_site_eV": 0.54, "neighbours_there_Å": "Ge 2.37, S 2.40, S 2.47, S 2.54, S 2.54, Ge 2.97", "guest_moves_Å": 3.4, "film's_largest_move_Å": 0.9, "lesser_sites_passed": 5}, {"top_eV": 1.81, "neighbours_at_the_top_Å": "S 2.25, S 2.41, S 2.47, S 2.54, Ge 2.95", "next_site_eV": 0.96, "neighbours_there_Å": "S 2.32, S 2.36, S 2.41, S 2.53, S 2.53", "guest_moves_Å": 1.9, "film's_largest_move_Å": 1.3, "lesser_sites_passed": 1}, {"neighbours_at_the_top_Å": "S 2.38, S 2.38, S 2.46, S 2.60, S 2.69, Ge 2.88", "next_site_eV": 0.95, "neighbours_there_Å": "S 2.33, S 2.37, S 2.46, S 2.49, S 2.68, S 3.06", "guest_moves_Å": 3.9, "film's_largest_move_Å": 2.0, "lesser_sites_passed": 1}, {"top_eV": 2.12, "neighbours_at_the_top_Å": "S 2.21, S 2.23, S 2.48", "next_site_eV": 1.04, "neighbours_there_Å": "S 2.29, S 2.32, Ge 2.36, S 2.42, S 2.55", "guest_moves_Å": 4.3, "film's_largest_move_Å": 2.2, "lesser_sites_passed": 4}, {"top_eV": 2.2, "neighbours_at_the_top_Å": "S 2.37, S 2.44, S 2.67, S 2.79", "next_site_eV": 2.0, "neighbours_there_Å": "Ge 2.41, S 2.44, S 2.51, S 2.56, S 2.62, S 2.92", "guest_moves_Å": 3.9, "film's_largest_move_Å": 1.7, "lesser_sites_passed": 7}], "film's_bonds_changed_at_the_end": {"broken": {"Ge–S": 1}, "made": {"Ge–S": 2}}, "lasting_change_in_the_film_eV": 0.0}}}, "doubts": ["Some of these results are doubtful; see the notes after them."], "notes_on_the_results": {"doubts": ["At the lowest site in cell 1, the guest binds to or undoes a flaw of the cell's own (Ge with 2 bonds), which may hold some of the charge, and may be rarer in a real film.", "In cell 1 the guest leaves the film damaged, so a lower way probably exists, which may be a collective one.", "At the lowest site in cell 2, the guest binds to or undoes a flaw of the cell's own (Ge with 3 bonds), which may hold some of the charge, and may be rarer in a real film."]}, "run_times": ["further relaxations at one charge, in r²SCAN at the searches' cutoff, in our DFT code, 2 runs (103 atoms): 208 to 221 s each on one H100.", "a stretch of the search for hops, in r²SCAN at the searches' cutoff, in our DFT code, 4 runs (103 atoms): 1,082 to 2,632 s each on one H100.", "bands that could complete a lower chain, in r²SCAN at the searches' cutoff, in our DFT code, 2 runs (103 atoms): 169 to 170 s each on one H100.", "single points in r²SCAN, with the search for lower states, in our DFT code, 8 runs (102 to 103 atoms): 88 to 1,624 s each on 8 vCPUs (AMD EPYC 9755).", "single points in r²SCAN, then r²SCAN+rVV10, then PBEsol, with the search for lower states, in our DFT code, 6 runs (103 atoms): 374 to 673 s each on 8 vCPUs (AMD EPYC 9755, Intel Xeon).", "single points in HSE06, then DD-PBE0, with the search for lower states, in our DFT code, 6 runs (103 atoms): 34 to 54 s each on one H100.", "relaxations of the film with the guest taken out, in r²SCAN at the searches' cutoff, in our DFT code, 2 runs (102 atoms): 470 to 532 s each on 4 vCPUs (AMD EPYC 9755).", "searches for saddles and their ends with a learned potential, and not DFT, 2 runs (103 atoms): 640 to 762 s each on one shared H100.", "saddles from proposed paths, in r²SCAN at the searches' cutoff, in our DFT code (103 atoms): 580 s on one H100."]}